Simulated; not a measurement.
{"material": "amorphous SiO₂/largely crystalline HfO₂ with an oxide layer of 75% Tl and 25% La", "family": "dipole layers between amorphous silica and largely crystalline hafnia", "design": {"dopant": "Tl", "codopant": "La", "share": 25}, "added_cations_1e14_per_cm2": {"La": 1.81, "Tl": 5.44}, "method": "Learned potentials made this structure. NEP89 quenched the two films, and PET-MAD relaxed them, and then, with every mass set to 25 u, melted the middle of the stack at 5000 K, held it at 3200 K for 4.5 ps, cooled it to 1400 K in 9 ps and then to 100 K, and relaxed it. r²SCAN at 500 eV (PAW, Γ point, dipole correction) then relaxed it for up to 12 steps, towards 0.12 eV/Å. Atoms tagged 0 stayed where the potentials put them, and those tagged 2 moved as one body. The undoped stacks' and crystalline oxides' values were calculated beforehand in the DFT code, with the same PAW files. A threshold shift is the vacuum step of a blank, which is the same stack with a layer of HfO₂, less this stack's.", "check_against_measurements": "This method missed its check: for six elements, differences between mean shifts were 0.32 V off, where 0.25 was allowed and predicting no change gives 0.44. That supports a large change's direction, and not its size. The other quantities are unchecked. No measured shift was compared for Tl.", "limits": "There is no silicon channel, gate metal or fixed charge, and the layer was put at the interface by hand. The potentials have no explicit long-range electrostatics. PET-MAD's energies favour large dipoles more than r²SCAN's do, so it probably exaggerates differences between layers. The slab's free faces can set its gap. The melt's height is fixed by an assumed volume for each oxide, which the added thickness mostly repeats.", "note": "This is one small glass. Its step scatters from glass to glass by 0.6 to 1.2 V, depending on the layer, so only the mean of many is a prediction. A state's shares are as the DFT code divides it among the atoms, and another division would give other shares.", "zero_of_the_shifts": "The blank only adds HfO₂ to HfO₂, which should shift nothing, yet its vacuum step lies 0.26 ± 0.05 V from that of the stack with no layer, for an unknown cause. So the zero of these shifts is unsure by about that much, and those from the blank were mostly more negative than the measured ones.", "threshold_shift_of_all_cells_V": {"mean": -1.09, "standard_error": 0.087, "cells": 125, "mean_from_the_stack_with_no_layer": -0.82}, "r2SCAN": {"vacuum_step_hafnia_less_silica_eV": -0.054, "slab_gap_eV": 2.504, "highest_filled_state_shares": {"O": 0.56, "Si": 0.0, "Hf": 0.02, "Tl": 0.4, "La": 0.01}, "lowest_empty_state_shares": {"O": 0.28, "Si": 0.01, "Hf": 0.04, "Tl": 0.66, "La": 0.01}, "threshold_shift_V": -1.236, "largest_force_left_eV_per_angstrom": 1.386, "dopants": {"La": {"effective_coordination_number": 6.03, "oxygen_bond_angstrom": 2.446, "share_of_its_oxygens_on_Si": 0.18, "share_of_its_oxygens_on_Hf": 0.82}, "Tl": {"effective_coordination_number": 2.51, "oxygen_bond_angstrom": 2.491, "share_of_its_oxygens_on_Si": 0.25, "share_of_its_oxygens_on_Hf": 0.75}}, "Si_O_Si_bridges": 47, "oxygens_on_one_Si": 2, "O_O_bonds": 0}, "structure_from_the_learned_potentials": {"cell_angstrom": [10.5, 10.5, 29.0], "elements": "O Si O Si O O O Si Si Si Si O O O O O O O Si O O O O O O O O Si Si O O O Si Si Si Si O O O O O Si O Si Si O O Si O O O Si Si Si O O Si O O O O O O O O O O Si Si O O Si O O O Hf Hf O O O O Hf Hf O O Hf O O O Hf Hf O Hf O O O O O O Hf Hf Hf O Hf Hf O O O O O O O O O Hf Hf Hf O O O O Hf Hf O O O Hf O O Hf O Hf Hf O Hf O O O O Hf O O O O O O Tl Tl Tl O O O Tl Tl O Tl La La", "tags": "00011100100010000111001100100010110000110000111000011111110011111011111012211122112222122111112111222211121111111112222122222211112121212212222211111111111111", "positions_angstrom": [[5.39, 8.342, 5.683], [2.246, 3.444, 5.766], [2.34, 6.485, 7.75], [2.32, 8.996, 11.39], [9.082, 5.182, 10.553], [6.108, 9.355, 12.672], [1.194, 2.421, 5.049], [0.856, 8.887, 6.265], [7.778, 4.41, 9.949], [4.861, 2.137, 6.381], [2.404, 6.354, 6.121], [0.125, 1.775, 7.374], [9.605, 9.562, 10.232], [1.341, 10.381, 5.827], [5.27, 7.155, 7.998], [6.27, 3.005, 6.393], [5.158, 4.375, 8.241], [3.249, 3.709, 9.757], [1.642, 1.38, 11.104], [5.61, 6.832, 12.399], [3.773, 2.955, 5.474], [7.704, 4.504, 8.277], [0.214, 0.948, 11.775], [2.778, 3.93, 16.432], [3.962, 6.274, 5.753], [1.108, 8.76, 7.862], [2.349, 8.097, 10.04], [6.443, 4.4, 7.246], [5.823, 9.786, 6.296], [7.312, 9.922, 5.707], [7.271, 0.3, 9.97], [1.628, 7.661, 5.526], [5.56, 5.209, 12.156], [6.876, 1.699, 10.662], [0.986, 2.712, 8.354], [5.941, 8.342, 8.854], [6.418, 5.698, 6.254], [5.719, 9.681, 7.925], [2.608, 0.079, 11.147], [8.75, 9.899, 12.685], [4.353, 1.982, 7.932], [0.433, 1.247, 5.87], [5.031, 0.62, 5.823], [8.786, 10.09, 6.26], [10.063, 9.945, 11.736], [5.226, 8.453, 10.298], [3.563, 8.49, 12.313], [1.553, 7.498, 8.764], [9.752, 8.802, 5.997], [9.444, 0.815, 5.408], [1.853, 4.984, 5.431], [2.713, 4.075, 11.232], [0.117, 5.169, 10.008], [5.146, 8.298, 11.909], [0.822, 8.933, 12.094], [2.275, 2.649, 11.919], [7.231, 10.47, 13.11], [5.452, 2.338, 10.207], [0.121, 3.906, 9.001], [8.699, 10.322, 7.875], [7.545, 8.299, 9.139], [6.461, 4.943, 10.788], [3.94, 4.838, 11.962], [0.318, 6.618, 9.331], [1.466, 1.748, 9.552], [2.088, 3.343, 7.365], [1.341, 4.962, 11.096], [8.302, 9.743, 9.299], [4.564, 3.104, 9.062], [7.976, 2.836, 10.327], [6.895, 1.345, 12.248], [5.295, 6.881, 6.396], [0.853, 2.357, 18.223], [7.899, 0.568, 23.947], [7.571, 9.318, 22.134], [4.794, 5.864, 19.799], [7.433, 0.562, 18.749], [8.949, 7.561, 19.863], [10.34, 0.572, 23.896], [5.043, 9.324, 21.938], [7.646, 7.552, 16.407], [2.247, 4.134, 18.495], [1.209, 4.068, 22.423], [2.648, 4.066, 23.949], [5.09, 7.572, 23.896], [9.045, 5.818, 23.523], [0.938, 4.106, 20.209], [7.899, 4.068, 23.951], [2.322, 2.318, 22.135], [10.039, 2.336, 19.773], [7.444, 7.623, 18.451], [3.662, 0.512, 19.98], [7.344, 3.999, 18.425], [6.183, 0.559, 20.34], [2.649, 0.567, 23.949], [8.652, 9.479, 18.213], [6.155, 9.369, 18.307], [0.93, 0.572, 20.207], [7.571, 2.319, 22.135], [3.794, 5.817, 23.524], [3.795, 9.316, 23.522], [6.459, 4.069, 22.424], [2.633, 0.817, 16.469], [9.99, 5.748, 19.786], [10.059, 9.356, 19.791], [2.321, 9.318, 22.134], [3.645, 7.585, 20.171], [6.198, 7.584, 20.25], [8.584, 5.665, 18.175], [3.329, 5.921, 18.314], [3.379, 2.355, 18.372], [3.405, 9.196, 18.228], [5.944, 2.051, 18.257], [6.182, 4.035, 20.141], [4.734, 2.302, 19.889], [1.208, 0.568, 22.423], [9.045, 2.318, 23.524], [10.34, 4.073, 23.893], [10.294, 2.325, 21.939], [8.903, 0.594, 20.136], [7.9, 7.568, 23.948], [1.209, 7.568, 22.421], [9.044, 9.318, 23.523], [2.649, 7.566, 23.947], [10.293, 9.327, 21.937], [10.293, 5.826, 21.937], [4.794, 9.288, 19.82], [6.575, 3.906, 16.494], [8.514, 2.262, 18.215], [2.198, 7.58, 18.732], [2.321, 5.816, 22.134], [2.222, 0.499, 18.448], [6.459, 7.568, 22.423], [6.071, 5.975, 18.217], [6.458, 0.567, 22.422], [3.669, 4.118, 20.025], [7.572, 5.817, 22.137], [10.34, 7.573, 23.893], [0.906, 9.267, 18.276], [3.794, 2.317, 23.525], [5.044, 2.323, 21.94], [5.089, 4.072, 23.895], [5.09, 0.569, 23.895], [5.043, 5.826, 21.939], [7.229, 0.367, 14.647], [0.816, 5.897, 18.203], [2.402, 5.894, 14.771], [9.761, 5.877, 16.118], [9.176, 9.411, 15.715], [0.935, 7.569, 20.298], [8.897, 4.026, 19.998], [4.162, 7.088, 15.546], [7.965, 2.975, 14.401], [0.859, 2.244, 15.693], [6.065, 4.545, 13.514], [4.549, 9.391, 15.793], [4.456, 2.383, 16.334], [6.06, 6.04, 15.609]]}, "structure_after_r2SCAN": {"cell_angstrom": [10.5, 10.5, 29.0], "elements": "O Si O Si O O O Si Si Si Si O O O O O O O Si O O O O O O O O Si Si O O O Si Si Si Si O O O O O Si O Si Si O O Si O O O Si Si Si O O Si O O O O O O O O O O Si Si O O Si O O O Hf Hf O O O O Hf Hf O O Hf O O O Hf Hf O Hf O O O O O O Hf Hf Hf O Hf Hf O O O O O O O O O Hf Hf Hf O O O O Hf Hf O O O Hf O O Hf O Hf Hf O Hf O O O O Hf O O O O O O Tl Tl Tl O O O Tl Tl O Tl La La", "tags": "00011100100010000111001100100010110000110000111000011111110011111011111012211122112222122111112111222211121111111112222122222211112121212212222211111111111111", "positions_angstrom": [[5.39, 8.342, 5.683], [2.246, 3.444, 5.766], [2.34, 6.485, 7.75], [2.337, 8.982, 11.387], [9.09, 5.166, 10.554], [6.158, 9.327, 12.537], [1.194, 2.421, 5.049], [0.856, 8.887, 6.265], [7.786, 4.391, 9.955], [4.861, 2.137, 6.381], [2.404, 6.354, 6.121], [0.125, 1.775, 7.374], [9.631, 9.55, 10.196], [1.341, 10.381, 5.827], [5.27, 7.155, 7.998], [6.27, 3.005, 6.393], [5.158, 4.375, 8.241], [3.242, 3.715, 9.738], [1.676, 1.366, 11.076], [5.613, 6.797, 12.331], [3.773, 2.955, 5.474], [7.704, 4.504, 8.277], [0.239, 0.946, 11.725], [4.001, 3.006, 16.088], [3.962, 6.274, 5.753], [1.108, 8.76, 7.862], [2.355, 8.083, 10.034], [6.443, 4.4, 7.246], [5.823, 9.786, 6.296], [7.312, 9.922, 5.707], [7.27, 0.287, 9.945], [1.628, 7.661, 5.526], [5.588, 5.175, 12.188], [6.874, 1.689, 10.626], [0.986, 2.712, 8.354], [5.941, 8.342, 8.854], [6.418, 5.698, 6.254], [5.719, 9.681, 7.925], [2.629, 0.058, 11.108], [8.76, 9.919, 12.612], [4.353, 1.982, 7.932], [0.433, 1.247, 5.87], [5.031, 0.62, 5.823], [8.786, 10.09, 6.26], [10.09, 9.948, 11.697], [5.188, 8.441, 10.262], [3.581, 8.48, 12.303], [1.553, 7.498, 8.764], [9.752, 8.802, 5.997], [9.444, 0.815, 5.408], [1.853, 4.984, 5.431], [2.732, 4.064, 11.23], [0.124, 5.163, 10.017], [5.152, 8.256, 11.87], [0.834, 8.931, 12.077], [2.328, 2.618, 11.89], [7.236, 10.437, 13.024], [5.452, 2.333, 10.185], [0.121, 3.906, 9.001], [8.699, 10.322, 7.875], [7.544, 8.292, 9.132], [6.483, 4.887, 10.812], [3.974, 4.81, 11.927], [0.326, 6.608, 9.33], [1.496, 1.738, 9.525], [2.088, 3.343, 7.365], [1.349, 4.939, 11.095], [8.308, 9.731, 9.296], [4.56, 3.107, 9.061], [7.993, 2.806, 10.288], [6.858, 1.325, 12.204], [5.295, 6.881, 6.396], [1.945, 1.363, 17.884], [8.992, -0.44, 23.616], [8.664, 8.31, 21.802], [5.822, 4.823, 19.582], [8.531, -0.432, 18.427], [10.024, 6.561, 19.568], [11.432, -0.435, 23.565], [6.135, 8.317, 21.606], [8.046, 6.463, 16.139], [3.346, 3.094, 18.183], [2.301, 3.06, 22.091], [3.741, 3.059, 23.617], [6.182, 6.565, 23.564], [10.137, 4.81, 23.191], [2.024, 3.079, 19.879], [8.992, 3.06, 23.62], [3.414, 1.31, 21.803], [11.115, 1.356, 19.435], [8.458, 6.628, 18.227], [4.733, -0.468, 19.728], [8.421, 3.029, 18.137], [7.28, -0.413, 20.005], [3.742, -0.441, 23.617], [9.714, 8.406, 17.833], [7.23, 8.409, 18.019], [2.017, -0.429, 19.869], [8.664, 1.312, 21.804], [4.886, 4.81, 23.192], [4.887, 8.309, 23.191], [7.551, 3.062, 22.092], [3.651, -0.217, 16.116], [11.156, 4.8, 19.4], [11.178, 8.302, 19.433], [3.414, 8.31, 21.803], [4.719, 6.574, 19.692], [7.277, 6.62, 19.951], [9.667, 4.758, 17.812], [4.568, 4.791, 17.958], [4.469, 1.317, 18.046], [4.515, 8.313, 17.904], [7.075, 1.097, 17.931], [7.281, 2.99, 19.854], [5.832, 1.291, 19.569], [2.3, -0.44, 22.092], [10.138, 1.311, 23.193], [11.432, 3.066, 23.561], [11.386, 1.318, 21.607], [10.01, -0.43, 19.758], [8.992, 6.56, 23.616], [2.302, 6.561, 22.089], [10.137, 8.31, 23.192], [3.741, 6.559, 23.615], [11.386, 8.32, 21.605], [11.385, 4.819, 21.606], [5.853, 8.31, 19.508], [7.464, 3.127, 16.201], [9.605, 1.288, 17.877], [3.325, 6.564, 18.136], [3.414, 4.809, 21.802], [3.298, -0.487, 18.188], [7.551, 6.56, 22.091], [7.167, 4.91, 18.104], [7.551, -0.44, 22.09], [4.728, 3.069, 19.756], [8.664, 4.81, 21.805], [11.433, 6.566, 23.562], [2.004, 8.285, 17.911], [4.887, 1.31, 23.193], [6.136, 1.316, 21.608], [6.182, 3.064, 23.564], [6.182, -0.438, 23.563], [6.135, 4.819, 21.607], [7.18, 0.31, 14.557], [1.986, 4.813, 17.843], [2.556, 4.792, 14.918], [9.889, 4.97, 15.469], [9.313, 8.388, 15.335], [2.031, 6.542, 19.877], [9.991, 3.079, 19.606], [3.811, 6.377, 16.052], [8.459, 2.929, 13.884], [1.864, 1.206, 15.428], [6.042, 4.493, 13.55], [4.855, 8.412, 15.433], [5.624, 1.315, 15.988], [5.914, 5.142, 16.031]]}, "run_times": ["melt and quench of 2 cells with the learned potential PET-MAD, 64 runs (158 atoms): 2,806 to 4,915 s each on 4 vCPUs (AMD EPYC, Intel Xeon).", "r²SCAN relaxation, 125 runs (158 atoms): 82 to 870 s each on 16 vCPUs (AMD EPYC, Intel Xeon).", "HSE06 single point, 4 runs (158 atoms): 416 to 994 s each on 16 vCPUs (AMD EPYC, Intel Xeon)."]}